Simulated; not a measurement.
{"formula": "Y2NiRh3As4", "space_group": "P-4m2", "property": "orbital make-up of the electronic states", "method": {"name": "r²SCAN, with Löwdin's projections of the states", "program": "our DFT code", "known_error": "In our tests on 61 crystals, our DFT code and VASP agreed within 0.05 eV on a centre and 1 point on a share nine times in ten, but another choice of orbitals often changes a share by 10 to 60% of itself, and typically moves a centre by 0.1 eV, or by 0.3 for an early metal's d and 0.7 for a metal's p."}, "notes": ["Our DFT code projects the states on free atoms' orbitals, made orthogonal by Löwdin's method, and our own script averages over energy, so counts and shares are approximate.", "A shell's centre is the mean energy of the middle 80% of its filled states, over all its element's atoms, and its marks are the means around their 10% and 90% points. Its count includes its share of the bonds, so a formally empty shell has one too.", "Energies are from the Fermi level, and states are counted down to −12 eV, or −17 for Y 4d, As 4s and As 4p. A shell may have gaps between its marks, so its centre is a mean and needn't be a level. Weight in a distant band can pull a mark far out, and the centre too.", "Densities of states are of both spins, and are converged to about 5%, except beside narrow peaks and in dips. Those at the Fermi level are averaged over about 0.1 eV, so beside a steep edge they take in its tail.", "The rest of the states lies in shells that aren't named, such as most elements' outer s, or in no orbital, as between the atoms. Most metals' empty p shells aren't projected on, so their neighbours' counts and shares take in part of that weight.", "The d shell of Y is wide enough to take in part of the neighbours' states, so its weight in the filled states and at the Fermi level can be too high."], "caution": "The crystal's structure or ground state is in some doubt; see the notes after the results.", "values": {"filled_shells": {"Y 4d": {"electrons_per_atom": 2.1, "centre_eV": -2.73, "lower_mark_eV": null, "upper_mark_eV": -0.4}, "Ni 3d": {"electrons_per_atom": 8.8, "centre_eV": -2.11, "lower_mark_eV": -3.6, "upper_mark_eV": -1.0}, "Rh 4d": {"electrons_per_atom": 8.3, "centre_eV": -3.13, "lower_mark_eV": -5.6, "upper_mark_eV": -1.1}, "As 4s": {"electrons_per_atom": 1.6, "centre_eV": -12.13, "lower_mark_eV": -13.4, "upper_mark_eV": -6.9}, "As 4p": {"electrons_per_atom": 3.6, "centre_eV": -4.53, "lower_mark_eV": -6.6, "upper_mark_eV": -1.1}}, "states_at_the_fermi_level_per_eV_per_atom": 0.58, "mean_states_per_eV_per_atom_in_ranges_from_the_fermi_level": {"−1.5 to 0 eV": 0.64, "−0.3 to 0 eV": 0.49, "0 to 0.3 eV": 0.52, "0 to 1.5 eV": 0.39}, "shares_at_the_fermi_level_percent": {"Rh 4d": 33, "As 4p": 23, "Ni 3d": 19, "Y 4d": 15, "As 4s": 5, "the rest": 5}, "states_at_the_fermi_level_per_eV_per_atom_of_its_element": {"Y 4d": 0.43, "Ni 3d": 1.13, "Rh 4d": 0.63, "As 4s": 0.07, "As 4p": 0.33}}, "structure": {"cell": {"a": 4.183, "c": 9.939}, "sites": [["Y", "2g", 0, 0.5, 0.2467], ["Ni", "1a", 0, 0, 0], ["Rh", "1b", 0.5, 0.5, 0], ["Rh", "2g", 0, 0.5, 0.6244], ["As", "1c", 0.5, 0.5, 0.5], ["As", "1d", 0, 0, 0.5], ["As", "2g", 0, 0.5, 0.866]], "relaxed_in": "r²SCAN", "starting_structure": "a calculated one from the Alexandria database"}, "ground_state": {"method": "r²SCAN", "program": "our DFT code", "energy_above_hull_meV_per_atom": 122, "magnetic_order": "antiferromagnetic", "kind_of_order_is_decided_in_this_method": false}, "notes_on_the_results": {"notes": ["Part of Y 4d lies far down, among the s bands, which pull its lower mark down to −8.8 eV, so that isn't given as a value.", "Within 1.5 eV of the Fermi level the density of states, per eV and atom and averaged over about 0.1 eV, is highest (0.96) at the lower end of that range. Within 1.5 eV of the Fermi level it is lowest (0.28) at +0.65 eV.", "The remaining notes are on the crystal's structure and ground state.", "The magnetic order is undecided, since the lowest states are too close to rank with confidence. DFT often gives a metal weak moments that the real one lacks, so this one's may not be real."]}, "run_times": {"this_property": ["Our DFT code, r²SCAN single point with density of states (20 atoms, 243 k-points, 1,024-point k-mesh for the density of states, spin-polarised): 4.0 min on 16 vCPUs (Intel Xeon)."]}}